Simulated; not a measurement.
{"formula": "Ba3CoO5", "space_group": "I4/mcm", "property": "shifts of the vibrations at Γ with pressure", "method": {"name": "harmonic modes at Γ, from force constants by displacements in r²SCAN+U, in cells with 2% less and more volume, with the shape and atoms relaxed, in the same magnetic order", "program": "The DFT code, with our own scripts for the modes and their slopes", "known_error": "We haven't tested a magnet's slopes against measurement, but in 14 insulators without moments, half of 62 measured slopes, all under 10 cm⁻¹ per GPa, were met within 0.4."}, "notes": ["A Grüneisen parameter is −d ln ν/d ln V, and a slope is that times the frequency over the bulk modulus, both at zero pressure and 0 K.", "A line whose frequency is imaginary or zero is given no shift.", "Under 50 cm⁻¹ neither a Grüneisen parameter nor a slope counts as a value, since a small error in the forces can change them much.", "In our tests, two codes' Grüneisen parameters differed by up to 0.15 for lines above 170 cm⁻¹, and mostly by up to 0.4 for those from 90 to 150, and none under 90 was compared. For a line near 90 cm⁻¹ that pressure softens fast, they were −5.9 and −4.4.", "Polar modes are taken at their transverse frequencies.", "A negative frequency is an imaginary one.", "Wavevectors q are in the reciprocal axes of the conventional cell.", "The remaining notes are on the crystal's structure and ground state.", "In our tests on oxides, the gap in r²SCAN with a U missed measured ones by 0.5 eV on average, and was about as often too wide as too narrow.", "r²SCAN+U can choose the wrong magnetic order, or give one to a crystal that really has none."], "caution": "Some of these results are doubtful; see the notes after them.", "values": {"highest_mode_slope_cm-1_per_GPa": 5.1, "highest_mode_gruneisen_parameter": 0.55, "least_gruneisen_parameter_of_modes_from_50_cm-1": 0.16, "modes": [{"frequency_cm-1": -10, "symmetry": "A2u", "allowed_in": "infrared", "gruneisen_parameter": null, "slope_cm-1_per_GPa": null, "kinetic_energy_and_motion": "Ba 54%, O 44%"}, {"frequency_cm-1": 49, "symmetry": "A2g", "allowed_in": "neither Raman nor infrared", "gruneisen_parameter": null, "slope_cm-1_per_GPa": null, "kinetic_energy_and_motion": "Ba 93%"}, {"frequency_cm-1": 52, "symmetry": "Eg", "allowed_in": "Raman", "gruneisen_parameter": 6.0, "slope_cm-1_per_GPa": 4.1, "kinetic_energy_and_motion": "Ba 93%"}, {"frequency_cm-1": 70, "symmetry": "B1g", "allowed_in": "Raman", "gruneisen_parameter": 3.0, "slope_cm-1_per_GPa": 2.7, "kinetic_energy_and_motion": "Ba 100%"}, {"frequency_cm-1": 73, "symmetry": "Eu", "allowed_in": "infrared", "gruneisen_parameter": 5.1, "slope_cm-1_per_GPa": 4.8, "kinetic_energy_and_motion": "Ba 88%"}, {"frequency_cm-1": 87, "symmetry": "Eg", "allowed_in": "Raman", "gruneisen_parameter": 0.3, "slope_cm-1_per_GPa": 0.4, "kinetic_energy_and_motion": "Ba 67%, Co 19%"}, {"frequency_cm-1": 98, "symmetry": "B1u", "allowed_in": "neither Raman nor infrared", "gruneisen_parameter": 1.7, "slope_cm-1_per_GPa": 2.2, "kinetic_energy_and_motion": "Ba 100%"}, {"frequency_cm-1": 105, "symmetry": "A2g", "allowed_in": "neither Raman nor infrared", "gruneisen_parameter": 5.6, "slope_cm-1_per_GPa": 7.7, "kinetic_energy_and_motion": "O 69%, Ba 31%; turns CoO₄ groups"}, {"frequency_cm-1": 113, "symmetry": "A1g", "allowed_in": "Raman", "gruneisen_parameter": 2.4, "slope_cm-1_per_GPa": 3.5, "kinetic_energy_and_motion": "Ba 100%"}, {"frequency_cm-1": 115, "symmetry": "Eu", "allowed_in": "infrared", "gruneisen_parameter": 2.9, "slope_cm-1_per_GPa": 4.3, "kinetic_energy_and_motion": "Ba 56%, O 29%"}, {"frequency_cm-1": 119, "symmetry": "Eu", "allowed_in": "infrared", "gruneisen_parameter": 2.7, "slope_cm-1_per_GPa": 4.1, "kinetic_energy_and_motion": "O 83%, Ba 17%; turns CoO₄ groups"}, {"frequency_cm-1": 120, "symmetry": "B2u", "allowed_in": "neither Raman nor infrared", "gruneisen_parameter": 4.6, "slope_cm-1_per_GPa": 7.1, "kinetic_energy_and_motion": "O 100%; turns CoO₄ groups"}, {"frequency_cm-1": 124, "symmetry": "B2g", "allowed_in": "Raman", "gruneisen_parameter": 0.4, "slope_cm-1_per_GPa": 0.7, "kinetic_energy_and_motion": "Ba 66%, Co 21%"}, {"frequency_cm-1": 135, "symmetry": "Eg", "allowed_in": "Raman", "gruneisen_parameter": 3.6, "slope_cm-1_per_GPa": 6.4, "kinetic_energy_and_motion": "O 47%, Ba 36%, Co 16%"}, {"frequency_cm-1": 136, "symmetry": "Eu", "allowed_in": "infrared", "gruneisen_parameter": 2.7, "slope_cm-1_per_GPa": 4.8, "kinetic_energy_and_motion": "Ba 62%, O 26%"}, {"frequency_cm-1": 155, "symmetry": "A2u", "allowed_in": "infrared", "gruneisen_parameter": 0.4, "slope_cm-1_per_GPa": 0.9, "kinetic_energy_and_motion": "O 57%, Ba 38%"}, {"frequency_cm-1": 161, "symmetry": "A2u", "allowed_in": "infrared", "gruneisen_parameter": 2.7, "slope_cm-1_per_GPa": 5.7, "kinetic_energy_and_motion": "O 47%, Ba 32%, Co 21%; shifts CoO₄ groups"}, {"frequency_cm-1": 162, "symmetry": "A1u", "allowed_in": "neither Raman nor infrared", "gruneisen_parameter": 1.8, "slope_cm-1_per_GPa": 3.8, "kinetic_energy_and_motion": "O 100%"}, {"frequency_cm-1": 172, "symmetry": "Eg", "allowed_in": "Raman", "gruneisen_parameter": 2.36, "slope_cm-1_per_GPa": 5.3, "kinetic_energy_and_motion": "O 84%, Co 15%; turns CoO₄ groups"}, {"frequency_cm-1": 175, "symmetry": "A2g", "allowed_in": "neither Raman nor infrared", "gruneisen_parameter": 0.48, "slope_cm-1_per_GPa": 1.1, "kinetic_energy_and_motion": "Ba 76%, O 24%"}, {"frequency_cm-1": 190, "symmetry": "B2g", "allowed_in": "Raman", "gruneisen_parameter": 2.41, "slope_cm-1_per_GPa": 5.9, "kinetic_energy_and_motion": "O 38%, Ba 33%, Co 30%; shifts CoO₄ groups"}, {"frequency_cm-1": 237, "symmetry": "Eu", "allowed_in": "infrared", "gruneisen_parameter": 1.95, "slope_cm-1_per_GPa": 6.0, "kinetic_energy_and_motion": "O 97%"}, {"frequency_cm-1": 244, "symmetry": "B1g", "allowed_in": "Raman", "gruneisen_parameter": 1.12, "slope_cm-1_per_GPa": 3.5, "kinetic_energy_and_motion": "O 100%; bends CoO₄ groups"}, {"frequency_cm-1": 260, "symmetry": "B1u", "allowed_in": "neither Raman nor infrared", "gruneisen_parameter": 0.64, "slope_cm-1_per_GPa": 2.1, "kinetic_energy_and_motion": "O 100%; bends CoO₄ groups"}, {"frequency_cm-1": 266, "symmetry": "Eu", "allowed_in": "infrared", "gruneisen_parameter": 0.82, "slope_cm-1_per_GPa": 2.8, "kinetic_energy_and_motion": "O 74%, Co 25%; bends CoO₄ groups"}, {"frequency_cm-1": 299, "symmetry": "Eg", "allowed_in": "Raman", "gruneisen_parameter": 0.46, "slope_cm-1_per_GPa": 1.8, "kinetic_energy_and_motion": "O 73%, Co 24%; bends CoO₄ groups"}, {"frequency_cm-1": 304, "symmetry": "A2u", "allowed_in": "infrared", "gruneisen_parameter": 0.16, "slope_cm-1_per_GPa": 0.6, "kinetic_energy_and_motion": "O 62%, Co 36%; bends CoO₄ groups"}, {"frequency_cm-1": 329, "symmetry": "A1u", "allowed_in": "neither Raman nor infrared", "gruneisen_parameter": 0.89, "slope_cm-1_per_GPa": 3.8, "kinetic_energy_and_motion": "O 100%; bends CoO₄ groups"}, {"frequency_cm-1": 335, "symmetry": "A1g", "allowed_in": "Raman", "gruneisen_parameter": 0.78, "slope_cm-1_per_GPa": 3.4, "kinetic_energy_and_motion": "O 100%; bends CoO₄ groups"}, {"frequency_cm-1": 350, "symmetry": "B2g", "allowed_in": "Raman", "gruneisen_parameter": 0.37, "slope_cm-1_per_GPa": 1.7, "kinetic_energy_and_motion": "O 73%, Co 26%; bends CoO₄ groups"}, {"frequency_cm-1": 357, "symmetry": "Eu", "allowed_in": "infrared", "gruneisen_parameter": 1.0, "slope_cm-1_per_GPa": 4.6, "kinetic_energy_and_motion": "O 86%"}, {"frequency_cm-1": 639, "symmetry": "Eg", "allowed_in": "Raman", "gruneisen_parameter": 0.75, "slope_cm-1_per_GPa": 6.2, "kinetic_energy_and_motion": "O 76%, Co 24%; stretches Co–O antisymmetrically"}, {"frequency_cm-1": 646, "symmetry": "Eu", "allowed_in": "infrared", "gruneisen_parameter": 0.71, "slope_cm-1_per_GPa": 6.0, "kinetic_energy_and_motion": "O 80%, Co 20%; stretches Co–O antisymmetrically"}, {"frequency_cm-1": 650, "symmetry": "A2u", "allowed_in": "infrared", "gruneisen_parameter": 0.69, "slope_cm-1_per_GPa": 5.8, "kinetic_energy_and_motion": "O 75%, Co 25%; stretches Co–O antisymmetrically"}, {"frequency_cm-1": 659, "symmetry": "B2g", "allowed_in": "Raman", "gruneisen_parameter": 0.66, "slope_cm-1_per_GPa": 5.6, "kinetic_energy_and_motion": "O 76%, Co 24%; stretches Co–O antisymmetrically"}, {"frequency_cm-1": 706, "symmetry": "A1g", "allowed_in": "Raman", "gruneisen_parameter": 0.55, "slope_cm-1_per_GPa": 5.0, "kinetic_energy_and_motion": "O 100%; stretches Co–O symmetrically"}, {"frequency_cm-1": 707, "symmetry": "B1u", "allowed_in": "neither Raman nor infrared", "gruneisen_parameter": 0.55, "slope_cm-1_per_GPa": 5.1, "kinetic_energy_and_motion": "O 100%; stretches Co–O symmetrically"}], "bulk_modulus_GPa": 77, "percent_change_of_axes_for_1_percent_of_volume": {"a": 0.4, "c": 0.2}}, "structure": {"cell": {"a": 7.282, "c": 11.655}, "sites": [["Ba", "4a", 0, 0, 0.25], ["Ba", "8h", 0.1763, 0.6763, 0], ["Co", "4b", 0, 0.5, 0.25], ["O", "4c", 0, 0, 0], ["O", "16l", 0.1382, 0.6382, 0.3434]], "relaxed_in": "r²SCAN+U (U = 2.3 eV on Co)", "starting_structure": "a calculated one from the Materials Project"}, "ground_state": {"method": "r²SCAN+U", "program": "dft", "energy_above_hull_meV_per_atom": 0, "magnetic_order": "antiferromagnetic"}, "notes_on_the_results": {"notes": ["The lowest frequency is too near zero to tell whether the crystal would distort, since for such a vibration a real one under 60 cm⁻¹ can't be told from an imaginary one.", "Its harmonic spectrum, by frozen waves, has a mode of 68i cm⁻¹ at the zone-boundary point q = (0, 0, 1), so the crystal may distort at 0 K, and all of this is for the undistorted structure."]}, "run_times": {"this_property": ["r²SCAN+U relaxation in a fixed cell, 5 runs (36 atoms, 64 k-points, spin-polarised): from 28 s (2 steps) to 54 s (3 steps) on 16 vCPUs (AMD EPYC), summing to 3.4 min.", "r²SCAN+U finite-difference Γ-point phonons with their ground state, 4 runs (36 atoms, spin-polarised): from 16 min (36 k-points) to 72 min (150 k-points) on 16 vCPUs (Intel Xeon), summing to 2.8 h.", "Together these used 45 vCPU-hours."]}}